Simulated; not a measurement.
{"formula": "AgTaF6", "space_group": "R-3", "property": "band gap under pressure", "method": {"name": "r²SCAN, from cells of slightly less and more volume with the shape and atoms relaxed, at 0 K", "program": "dft", "known_error": "In our tests of r²SCAN on nine mostly stiff crystals without moments, the gap's dE/d ln V was on average 1.0 eV from the measured one and its dE/dP 7 meV per GPa, though a soft crystal's error per GPa can be many times that."}, "notes": ["The slopes leave out spin–orbit coupling, which can change them.", "The remaining notes are on the crystal's structure and ground state.", "r²SCAN puts Cu's and Ag's filled d levels too high, so such a compound's gap is typically 1 to 2 eV too narrow, and can close.", "With spin–orbit coupling a gap in r²SCAN is usually too narrow, so it needn't be nearer the real one than the gap without."], "values": {"gap_slope_with_pressure_meV_per_GPa": -95.0, "gap_slope_with_log_volume_eV": 1.02, "least_direct_gap_slope_with_log_volume_eV": 1.09, "hydrostatic_bulk_modulus_GPa": 10.8}, "structure": {"cell": {"a": 5.273, "c": 16.139}, "sites": [["Ag", "3a", 0, 0, 0], ["Ta", "3b", 0, 0, 0.5], ["F", "18f", 0.0003, 0.2944, 0.5689]], "relaxed_in": "r²SCAN", "starting_structure": "a calculated one from the Alexandria database"}, "ground_state": {"method": "r²SCAN", "program": "dft", "energy_above_hull_meV_per_atom": 6, "band_gap_eV": 3.87, "band_gap_with_spin_orbit_eV": 3.7, "magnetic_order": "none"}, "notes_on_the_results": {"notes": ["With 2% less and more volume (steps of 0.02 in ln V), and the shape and atoms relaxed, the pressure changes by +0.25 and −0.18 GPa, which is a bulk modulus of 10.8 GPa. Each 1% of volume changes a by 0.48% and c by 0.04%.", "The r²SCAN gap changes by −22 meV when squeezed and by +19 meV when stretched, so dE/d ln V is 1.02 eV and dE/dP is −95.0 meV per GPa.", "The least direct gap changes by −23 meV when squeezed and by +20 meV when stretched, so its dE/d ln V is 1.09 eV and its dE/dP is −101.3 meV per GPa.", "The remaining notes are on the crystal's structure and ground state.", "The crystal lies 6 meV per atom above another structure of this formula, a measured one (COD 1509333) in space group P4_2/mcm."]}, "run_times": {"this_property": ["r²SCAN relaxation in a fixed cell, 7 runs (8 atoms, 320 k-points): from 3 s (1 step) to 13 s (4 steps) on 16 vCPUs, summing to 39 s.", "r²SCAN single point with band energies, 3 runs (8 atoms, 81 k-points, bands at 51 k-points): 10 s each on 4 vCPUs (Intel Xeon), summing to 30 s.", "Together these used 12 vCPU-minutes."]}}